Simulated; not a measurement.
{"formula": "HfTa5Nb4", "space_group": "P4/mmm", "property": "relaxed structure and formation energy", "method": {"name": "r²SCAN", "program": "dft", "known_error": "On alloys and other crystals with few anions or none in our tests, it missed measured formation enthalpies by 0.05 eV per atom and volumes by 1.5% on average. Its competing phases and elements may have used any of our builds. Put on one zero, their energies agreed within 0.13 meV per atom in nine of ten, but about one magnetic run in fifty ended in another state."}, "notes": ["A learned potential took the relaxation's first steps, and DFT finished it. No distortion of lower symmetry was looked for, except any that an order of spins or orbitals brings, so the crystal may be unstable against one.", "The values with spin–orbit coupling rest on a further run, with no atom moved. All the others leave it out.", "The hull is built from a list of measured and predicted phases of these elements, in the same method. Most of those were relaxed by a learned potential and then loosely by DFT, which in a few left the potential's cell as it was.", "In our tests the cohesive energies of 22 transition metals missed by 0.4 eV per atom on average, and a compound carries its elements' errors in proportion.", "The states at the Fermi level are averaged over about 0.1 eV.", "A label such as Ta1 counts that element's sites, in the structure's order.", "The formation energy is relative to hcp Hf, bcc Ta and bcc Nb.", "Our list of phases has no other structure of this formula, so none was compared."], "values": {"formation_energy_eV_per_atom": 0.036, "energy_above_hull_meV_per_atom": 42, "cohesive_energy_eV_per_atom": 7.15, "band_gap_eV": 0.0, "states_at_fermi_level_per_eV_per_atom": 1.32, "unenhanced_sommerfeld_coefficient_mJ_per_K2_per_mol_of_atoms": 3.12, "density_g_per_cm3": 13.09, "volume_Å3_per_atom": 18.46, "magnetic_order": "none", "formation_energy_with_spin_orbit_eV_per_atom": 0.035, "band_gap_with_spin_orbit_eV": 0.0, "states_at_fermi_level_with_spin_orbit_per_eV_per_atom": 1.34, "dimensions_of_bonding": 3, "is_polar": false, "nearest_neighbours_Å": {"Ta–Nb": 2.81, "Hf–Ta": 3.01}, "neighbours": {"Hf": "8 Ta at 3.01 Å, 4 Hf at 3.32 Å and 2 Nb at 3.44 Å", "Ta1": "8 Nb at 2.86 Å and 6 Ta (2 at 3.31 and 4 at 3.32 Å)", "Ta2": "4 Nb at 2.81 Å, 4 Hf at 3.01 Å and 5 Ta (1 at 3.20 and 4 at 3.32 Å)", "Ta3": "8 Nb (4 at 2.87 and 4 at 2.88 Å) and 6 Ta (1 at 3.20, 1 at 3.31 and 4 at 3.32 Å)", "Nb1": "8 Ta (4 at 2.81 and 4 at 2.87 Å), 5 Nb (1 at 3.31 and 4 at 3.32 Å) and 1 Hf at 3.44 Å", "Nb2": "8 Ta (4 at 2.86 and 4 at 2.88 Å) and 6 Nb (1 at 3.28, 1 at 3.31 and 4 at 3.32 Å)"}, "lowest_mixture_of_other_formulas": [{"formula": "Ta2Nb3", "space_group": "C2/m", "share_of_atoms": 0.667, "formation_energy_eV_per_atom": -0.005, "structure_is_by_analogy": true}, {"formula": "Ta", "space_group": "P-42_1m", "share_of_atoms": 0.233, "formation_energy_eV_per_atom": -0.01, "lies_below_the_elements_reference": true, "structure_is_from": "the Materials Project"}, {"formula": "Hf", "share_of_atoms": 0.1}], "energy_above_that_mixture_meV_per_atom": 42}, "structure": {"cell": {"a": 3.316, "c": 16.783}, "sites": [["Hf", "1a", 0, 0, 0], ["Ta", "1d", 0.5, 0.5, 0.5], ["Ta", "2h", 0.5, 0.5, 0.1126], ["Ta", "2h", 0.5, 0.5, 0.303], ["Nb", "2g", 0, 0, 0.2049], ["Nb", "2g", 0, 0, 0.4022]], "relaxed_in": "r²SCAN", "before_relaxation": {"source": "a calculated one from the Alexandria database", "space_group": "P4/mmm", "cell": {"a": 3.331, "c": 16.784}, "sites": [["Hf", "1a", 0, 0, 0], ["Ta", "1d", 0.5, 0.5, 0.5], ["Ta", "2h", 0.5, 0.5, 0.1113], ["Ta", "2h", 0.5, 0.5, 0.303], ["Nb", "2g", 0, 0, 0.2043], ["Nb", "2g", 0, 0, 0.4022]]}}, "notes_on_the_results": {"notes": ["No lower state came from starting with parallel or opposed spins. The first, coarse run had moments, which died in the relaxation."]}, "run_times": {"relaxation_and_ground_state": ["The learned potential PET-MAD, first guess at the structure, which DFT may not use (10 atoms): 11 s on 4 vCPUs (AMD EPYC).", "r²SCAN single point, 18 runs (10 atoms): from 14 s (256 k-points, light settings) to 34 s (256 k-points, spin-polarised, light settings) on 4 vCPUs (AMD EPYC), summing to 7.1 min.", "r²SCAN single point, 2 runs (20 atoms, 128 k-points, spin-polarised, light settings): 17 to 18 s each on 16 vCPUs (AMD EPYC).", "r²SCAN relaxation, 2 runs (10 atoms, 256 k-points, spin-polarised, 4 steps): 14 to 18 s each on 16 vCPUs (AMD EPYC).", "r²SCAN single point with band energies (10 atoms, 288 k-points, bands at 141 k-points): 12 s on 16 vCPUs (AMD EPYC).", "r²SCAN single point with density of states (10 atoms, 98 k-points, 784-point k-mesh for the density of states): 21 s on 4 vCPUs (AMD EPYC).", "r²SCAN+SOC single point with density of states (10 atoms, 98 k-points, 784-point k-mesh for the density of states): 20 s on 16 vCPUs (AMD EPYC).", "Together these used 57 vCPU-minutes."]}}